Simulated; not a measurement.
{"formula": "LaMn4Sn6", "space_group": "I-42m", "property": "relaxed structure and formation energy", "method": {"name": "r²SCAN", "program": "dft", "known_error": "On magnetic metals in our tests, it missed measured formation enthalpies by 0.08 eV per atom and volumes by 2% on average. Its competing phases and elements may have used any of our builds. Put on one zero, their energies agreed within 0.13 meV per atom in nine of ten, but about one magnetic run in fifty ended in another state."}, "notes": ["The values with spin–orbit coupling rest on a further run, with no atom moved and the spins started along c. All the others leave it out.", "The hull is built from a list of measured and predicted phases of these elements, in the same method. Most of those were relaxed by a learned potential and then loosely by DFT, which in a few left the potential's cell as it was.", "In our tests the cohesive energies of 22 transition metals missed by 0.4 eV per atom on average, and a compound carries its elements' errors in proportion.", "The states at the Fermi level are averaged over about 0.1 eV.", "A label such as Sn1 counts that element's sites, in the structure's order.", "Our list of phases has no other structure of this formula, so none was compared.", "r²SCAN puts grey tin, the reference for Sn, about 0.1 eV per atom too far below white tin, the metal (against the real difference in Mehl et al., arXiv:2010.07168). So a metal's formation energy can be about 0.1 eV too high for each Sn atom, as our fit to measured intermetallics also finds, with a wide scatter. That changes its energy above the hull only where elemental Sn is a competing phase.", "r²SCAN can give a metal moments that are too large, or that the real one lacks, and can choose the wrong order.", "r²SCAN's large moments on Mn made several metals' volumes over 5% too large in our tests."], "caution": "Some of these results are doubtful; see the notes after them.", "values": {"formation_energy_eV_per_atom": -0.147, "energy_above_hull_meV_per_atom": 97, "cohesive_energy_eV_per_atom": 3.46, "band_gap_eV": 0.0, "states_at_fermi_level_per_eV_per_atom": 0.67, "unenhanced_sommerfeld_coefficient_mJ_per_K2_per_mol_of_atoms": 1.58, "density_g_per_cm3": 7.22, "volume_Å3_per_atom": 22.4, "magnetic_order": "antiferromagnetic", "kind_of_order_is_decided_in_this_method": true, "net_moment_μB_per_formula_unit": 0.0, "formation_energy_with_spin_orbit_eV_per_atom": -0.147, "band_gap_with_spin_orbit_eV": 0.0, "states_at_fermi_level_with_spin_orbit_per_eV_per_atom": 0.66, "dimensions_of_bonding": 3, "is_polar": false, "nearest_neighbours_Å": {"Mn–Sn": 2.6, "La–Sn": 3.54}, "neighbours": {"La": "12 Sn (4 at 3.54, 4 at 3.55 and 4 at 3.59 Å) and 4 Mn at 3.62 Å", "Mn": "6 Sn at 2.60 to 2.82 Å, 3 Mn (2 at 2.63 and 1 at 2.98 Å) and 1 La at 3.62 Å", "Sn1": "4 Mn at 2.82 Å, 4 Sn at 3.23 Å and 2 La at 3.55 Å", "Sn2": "4 Mn (1 at 2.60, 2 at 2.78 and 1 at 2.81 Å), 2 Sn at 3.23 Å and 2 La at 3.54 and 3.59 Å"}, "lowest_mixture_of_other_formulas": [{"formula": "Mn3Sn2", "space_group": "Pnma", "share_of_atoms": 0.556, "formation_energy_eV_per_atom": -0.062, "structure_is_from": "the Materials Project"}, {"formula": "La3MnSn6", "space_group": "Cmcm", "share_of_atoms": 0.303, "formation_energy_eV_per_atom": -0.69, "structure_is_from": "our own calculations"}, {"formula": "Sn", "share_of_atoms": 0.141}], "energy_above_that_mixture_meV_per_atom": 97}, "structure": {"cell": {"a": 7.106, "c": 9.76}, "sites": [["La", "2a", 0, 0, 0], ["Mn", "8i", 0.1483, 0.1483, 0.4196], ["Sn", "4c", 0, 0.5, 0], ["Sn", "8i", 0.2017, 0.2017, 0.7024]], "relaxed_in": "r²SCAN", "before_relaxation": {"source": "a guess, made by putting other elements into a known structure and scaling its cell", "space_group": "I-42m", "cell": {"a": 6.956, "c": 9.608}, "sites": [["La", "2a", 0, 0, 0], ["Mn", "8i", 0.1714, 0.1714, 0.4219], ["Sn", "4c", 0, 0.5, 0], ["Sn", "8i", 0.1782, 0.1782, 0.7019]]}}, "notes_on_the_results": {"notes": ["DFT reaches this structure both by itself and after a learned potential has taken the relaxation's first steps. No distortion of lower symmetry was looked for, except any that an order of spins or orbitals brings, so the crystal may be unstable against one.", "The formation energy is relative to double hcp La, antiferromagnetic δ-Mn (lower in r²SCAN than its usual form) and grey Sn.", "In its magnetic order, a distortion strains the crystal by up to 0.4% and shifts atoms by up to 0.02 Å, which is averaged out in the structure that is given."]}, "run_times": {"relaxation_and_ground_state": ["The learned potential PET-OMat, first guess at the structure, which DFT may not use (11 atoms): 8 s on 4 vCPUs (AMD EPYC).", "r²SCAN single point, 3 runs (11 atoms, spin-polarised): from 21 s (75 k-points) to 32 s (192 k-points, light settings) on 4 vCPUs (AMD EPYC), summing to 75 s.", "r²SCAN single point, 12 runs (spin-polarised): from 11 s (22 atoms, 96 k-points, light settings) to 57 s (22 atoms, 192 k-points) on 16 vCPUs (AMD EPYC), summing to 4.4 min.", "r²SCAN relaxation, 4 runs (spin-polarised): from 20 s (11 atoms, 75 k-points, 8 steps) to 66 s (22 atoms, 72 k-points, 6 steps) on 16 vCPUs (AMD EPYC), summing to 2.6 min.", "r²SCAN single point with band energies (22 atoms, 192 k-points, bands at 109 k-points, spin-polarised): 2.6 min on 16 vCPUs (AMD EPYC).", "r²SCAN single point with density of states (22 atoms, 45 k-points, 360-point k-mesh for the density of states, spin-polarised): 62 s on 16 vCPUs (AMD EPYC).", "r²SCAN+SOC single point with density of states (22 atoms, 45 k-points, 360-point k-mesh for the density of states): 2.6 min on 16 vCPUs (AMD EPYC).", "Together these used 3.6 vCPU-hours."]}}